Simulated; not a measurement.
{"formula": "Sr3Al2O5Cl2", "space_group": "P2_12_12_1", "property": "elastic stiffness", "method": {"name": "r²SCAN, from the stresses under strains of about 1% with the atoms relaxed, at 0 K", "program": "dft", "known_error": "In our tests of r²SCAN on semiconductors and insulators without moments, the bulk modulus was typically 6% from the measured one (167 crystals), and the shear modulus 4%, mostly too high (57)."}, "notes": ["The constants are the independent ones, in Voigt's notation, with x along a and y in the plane of a and b.", "The first three moduli are a polycrystal's, as Hill's means of Reuss's and Voigt's bounds, and they give the sound speeds and the Debye temperature. The hydrostatic bulk modulus is a single crystal's, in the limit of zero pressure. The minimum conductivity is Cahill's estimate of what vibrations alone would carry in the same solid fully disordered, at high temperature, and isn't the crystal's.", "An elastically stable crystal can still have unstable vibrations.", "The remaining notes are on the crystal's structure and ground state.", "The gap in r²SCAN is typically 20 to 30% too narrow, by our tests."], "values": {"bulk_modulus_GPa": 86.4, "shear_modulus_GPa": 38.6, "young_modulus_GPa": 101, "poisson_ratio": 0.31, "elastically_stable": true, "elastic_constants_GPa": {"C11": 143, "C12": 56.4, "C13": 60.4, "C22": 142, "C23": 58.9, "C33": 141, "C44": 37.5, "C55": 36.6, "C66": 36.1}, "density_g_per_cm3": 3.71, "hydrostatic_bulk_modulus_GPa": 86.4, "bulk_modulus_bounds_GPa": [86.4, 86.4], "shear_modulus_bounds_GPa": [38.5, 38.7], "universal_anisotropy_index": 0.03, "bulk_over_shear_modulus": 2.24, "young_moduli_along_x_y_z_GPa": [109, 109, 105], "linear_compressibilities_along_x_y_z_per_TPa": [3.83, 3.93, 3.82], "longitudinal_sound_speed_km_per_s": 6.09, "transverse_sound_speed_km_per_s": 3.22, "mean_sound_speed_km_per_s": 3.6, "debye_temperature_K": 414, "minimum_lattice_thermal_conductivity_W_per_m_K": 1.0}, "structure": {"cell": {"a": 9.423, "b": 9.415, "c": 9.426}, "sites": [["Sr", "4a", -0.0027, 0.2377, 0.4111], ["Sr", "4a", 0.0889, 0.9815, 0.7481], ["Sr", "4a", 0.2369, 0.5888, 0.4888], ["Al", "4a", 0.0984, 0.0929, 0.1004], ["Al", "4a", 0.0956, 0.8988, 0.4064], ["O", "4a", 0.0016, 0.9797, 0.9925], ["O", "4a", 0.0196, 0.4972, 0.9894], ["O", "4a", 0.0161, 0.7361, 0.3569], ["O", "4a", 0.1429, 1.0073, 0.2614], ["O", "4a", 0.2445, 0.8563, 0.5126], ["Cl", "4a", 0.1831, 0.2883, 0.6882], ["Cl", "4a", 0.2047, 0.6764, 0.8008]], "relaxed_in": "r²SCAN", "starting_structure": "a measured one from the Crystallography Open Database"}, "ground_state": {"method": "r²SCAN", "program": "dft", "energy_above_hull_meV_per_atom": 0, "magnetic_order": "none"}, "run_times": {"this_property": ["r²SCAN relaxation in a fixed cell for the elastic constants, 7 runs (48 atoms, 3×3×3 k-mesh): from 17 s (1 step) to 2.0 min (5 steps) on 16 vCPUs, summing to 7.9 min."]}}